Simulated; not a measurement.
{"title": "A matched pair for the selective deposition of HfO₂: Hf(NEtMe)₄, with pyridine as the inhibitor, on W(110) and on Si₃N₄", "precursor": "Hf(NEtMe)₄ [tetrakis(ethylmethylamido)hafnium]", "inhibitor": "pyridine", "co-reactant": "H₂O [water]", "series": ["Selective deposition: each precursor, after pyridine, on two surfaces. The first is bare W(110), and the second is amorphous Si₃N₄ with 4.3 NH₂ and 4.3 NH per nm²", "Selective deposition: Hf(NEtMe)₄ [tetrakis(ethylmethylamido)hafnium], after each inhibitor, on two surfaces. The first is bare W(110), and the second is amorphous Si₃N₄ with 4.3 NH₂ and 4.3 NH per nm²"], "method": "Plane-wave PAW DFT, on periodic slabs. Learned potentials quenched any glass and proposed the poses and paths, and r²SCAN+rVV10 refined the lowest, so it gives the structures, bond lengths and charges. The other functionals' energies are single points on those structures, with hybrids only where the slab has a gap. A lower pose or path may exist, and only a few sorts of first reaction were searched. On a layer those were up to three sorts at what is left of the surface, and one attack on the inhibitor.", "known_errors": "Such calculations failed our test of whether they predict a measured selectivity. A kinetic rule, which we fixed beforehand, turned their energies into a call of growth on one surface, on the other, or with no selectivity. It was right for 22 of 50 published cases (44%), where always saying “no selectivity” is right for 25. Of the 25 selective cases it got 6 and had 3 backwards, and it called 9 of the other 25 selective. Where all the functionals agreed it was right for 19 of 38. On 24 further cases it got 11, as does that same guess. This tests the slabs, the energies and that rule together, and says nothing of any one energy's accuracy. The simpler comparisons of rates that are given here weren't tested themselves, and neither they nor the methods' agreement should be read as a forecast of whether or where a film grows. Each surface is one small, ideal patch, which is taken to stay as it is. A rate is that of the most reactive site that was found, however scarce, so a face with few such sites can seem as reactive as one with many. Steps, grain boundaries, dirt, later reactions, the precursor's decomposition in the gas and the growth of nuclei are left out, so a ratio of first steps' rates isn't a film's selectivity. This method's transition states missed our check against measurements: r²SCAN+rVV10 put 18 of 19, mostly of small molecules on silicon and metals, lower against the gas than experiments do, and was off by 0.38 eV on average (76% of their mean size, or 3.7 decades in a rate at 250 °C), and rev-vdW-DF2 by 0.30 eV (59%). A second check judged r²SCAN+rVV10's mean errors by pass marks that we fixed beforehand. Its measurements are mostly of small molecules, and its desorptions mostly of weakly bound ones, near 200 K. The 55 free-energy barriers to desorption from metals were 22% off, mostly too high, which passes, but is no better than guessing one value for all (rev-vdW-DF2 was 30% off, mostly too low, and misses). Without Au and Ag r²SCAN+rVV10's error is 32%, which would miss. The 31 on bare oxides and graphite were 18% off, which passes (rev-vdW-DF2 was 29% off, and misses). The 20 prefactors of desorption were 1.5 decades off, mostly too high, which only just passes, but is no better than guessing one value for all. The 16 free-energy barriers to a first reaction on metals were 26% off, mostly too low, which misses (rev-vdW-DF2 was 26% off, mostly too low, and misses). The 14 free-energy barriers to a layer's decomposition on metals were 51% off, mostly too high, which misses, and is no better than guessing one value for all (rev-vdW-DF2 was 50% off, and misses). The worst was four times too high, in a perfect layer that left its fragments no free site, and 3 more layers gave no value. The 10 chances that a precursor reacts at a collision were 4.2 decades off, too high in 8, which misses, and is no better than guessing one value for all (rev-vdW-DF2 was 4.0 decades off, too high in 8, and misses). About half of those references are our estimates from the dose that saturates a face, whereas the calculation is for its best site. The 12 chances that H₂ or CH₄ reacts at a collision with a metal were 1.6 decades off, too high in 12, which passes (rev-vdW-DF2 was 1.0 decades off, too high in 10, and passes). The 43 full layers' densities were 27% off, which misses. On metals the outcome was right for 42 of 43 molecules that react on heating, and 18 of 27 that leave whole, which misses. Another 5 of its slowest cases hadn't ended. No rate was checked for a precursor of Mo, Ru or Hf, on a native oxide, or for any precursor on a layer. The Si₃N₄ slab isn't in its lowest form. The values here count from the slab as it was prepared, unless they say otherwise.", "definitions": "Energies are electronic ones, in eV, with no zero-point term. A binding energy, a top and a reaction energy count from the surface and the molecule apart, and are negative where they lie lower. A reaction's top is its highest saddle, or what stands in for one, and its products may lie higher still. Its barrier is that top above the whole molecule's bound state, as it's given. No barrier was searched between that state and the gas or a path's start, so the desorption barrier is taken as the binding's size. A reaction's values are those of the site where its path was followed, and its product may lie lower at another. A table of the fastest reaction's rates takes each method's own fastest at each temperature. But on a layer each reaction's way in from the gas was followed too, and gives the top where it's the harder step. A layer's loss counts from the intact layer, with any co-reactant apart. It's that of one of the better-held molecules, so a weaker one may go sooner, and the last ones later. A method that has no value for it is given r²SCAN+rVV10's in the fates. Those and the uptakes are a freshly dosed layer's, before any co-reactant. A star marks what is bound to the surface, and ·H a molecule or ligand that has taken up a hydrogen.", "rates": {"about": "Rates are by transition-state theory, from each named method's energies on r²SCAN+rVV10's structures, with a value for each temperature. The spread is the range of the methods' logarithms. rev-vdW-DF2 and optB88-vdW are close kin, so their agreement shows little. Gases are ideal, with their translation, rigid rotation, symmetry number and spin. Calculated vibrations are r²SCAN+rVV10's harmonic ones, of the whole molecule and of the surface's light atoms that it engages. A small imaginary one counts as real, and any under 50 cm⁻¹ is raised to that. Estimated vibrations come from a rule of ours, which turns a gas's rigid motions into soft vibrations and is fitted to calculated ones, so their prefactors are only typical ones. On 919 calculated states, most of them outside that fit, it misses the free energy's thermal part by 12% on average (about 13-fold in a rate at 280 °C), and by far more with bulky ligands, so it's shifted to match a like calculated state where there is one. For a bulky precursor that is bonded or reacting on an insulator's layer, that shift instead comes from fits of ours to how tightly its structure is held, made on about 4,000 calculated states. With each face left out in turn, they miss those states' thermal part by 5% on average (about threefold in a rate at 250 °C). They're less sure in the most crowded states, and at a top that is no saddle. On a conductor's layer the same fits are used, and are less sure, since they were made on insulators. They're corrected there by half of their mean miss on the clean face, for that precursor or else for others. Every site is taken to cover 0.2 nm², to match the calculated one, to ignore its neighbours and to trap each molecule that strikes it while it's empty. Desorption follows from that by detailed balance. “At once” marks a constant over kT/h, about 10¹³ s⁻¹, where this theory fails and no spread is given. A reaction's rate is how fast an unreacted site is converted for good, if that were its only reaction. A product can fall back until its by-product leaves, or until a further step uses it up, which is assumed to take a second. Only the time that a site spends unreacted is counted, so a rate can exceed that step's. A layer's group that leaves as a molecule counts as lost only once it's in the gas. An H atom that splits off an arriving molecule on a metal is assumed not to return. The rate includes the wait for a molecule, so it can't exceed the collisions, and methods that all reach that limit may still differ on the barrier. Tunnelling, other conformers and a weakly bound molecule's free gliding are left out, so the spread isn't the whole error. These are single steps on an ideal face, and not rates of growth.", "celsius": [150, 250, 350], "pressures_Pa": {"precursor": 10, "inhibitor": 100, "co-reactant": 100}}, "surfaces": {"W(110)": {"is": "bare W(110)", "work_function_eV": {"r²SCAN+rVV10": 4.99}}, "Si₃N₄": {"is": "amorphous Si₃N₄ with 4.3 NH₂ and 4.3 NH per nm²", "note": "This is one patch of 1.2 nm² of one glass, whose sites differ from each other and from other patches'. Its top has tetrahedra that share an edge, which may be unusually reactive.", "slab's_band_edges_from_the_vacuum_eV": {"r²SCAN+rVV10": {"highest_filled": -4.53, "lowest_empty": -0.76}, "HSE06-D3(BJ)": {"highest_filled": -5.15, "lowest_empty": -0.75}}}}, "precursor_on_the_clean_surfaces": {"W(110)": {"cell": "1.13 nm², 64 atoms before the gas, 3×3 k-points and 510 eV", "doubts": ["Some of these results are doubtful; see the notes after them."], "whole_molecule": {"held_by": "3 bonds between its Hf and the face's W and 3 bonds between its N and the face's W", "shortest_distances_Å": {"its Hf to the face's W": 3.0, "its N to the face's W": 2.31}, "its_most_stretched_bond": "Hf–N, by 7%", "bader_charge_of_the_bound_molecule_e": -0.41, "binding_energy_eV": {"r²SCAN+rVV10": -3.84, "rev-vdW-DF2": -3.23, "optB88-vdW": -3.2, "spread": "0.64 eV (17%)"}, "vibrations": "calculated", "desorption": {"log10_prefactor_per_second_at_250_C": 23.9, "log10_rate_constant_per_second": {"r²SCAN+rVV10": [-21.7, -12.9, -7.0], "rev-vdW-DF2": [-14.5, -7.1, -2.2], "optB88-vdW": [-14.1, -6.8, -1.9], "spread": [7.6, 6.1, 5.1]}}}, "fastest_reaction_by_r²SCAN+rVV10_at_250_C": {"equation": "Hf(NEtMe)₄ → C₁₂H₃₁HfN₄* + H*, by C–H scission", "doubts": ["Some of these results are doubtful; see the notes after them."], "sort": "scission of one of its C–H bonds", "lengths_at_its_top_Å": {"C–H, parting": 1.49}, "bader_charge_of_the_gas's_atoms_at_its_end_e": -1.27, "barrier_eV": {"r²SCAN+rVV10": 0.43, "rev-vdW-DF2": 0.41, "optB88-vdW": 0.48, "spread": "0.07 eV (16%)"}, "top_eV": {"r²SCAN+rVV10": -3.41, "rev-vdW-DF2": -2.83, "optB88-vdW": -2.72, "spread": "0.69 eV (20%)"}, "reaction_energy_eV": {"r²SCAN+rVV10": -4.76, "rev-vdW-DF2": -4.0, "optB88-vdW": -3.85, "spread": "0.91 eV (19%)"}, "vibrations": "calculated", "log10_prefactor_per_second_at_250_C": 12.9, "notes_on_the_results": {"doubts": ["On its path the molecule comes near its periodic image, so the values include that contact."]}}, "log10_rate_of_the_fastest_reaction_per_site_per_second": {"r²SCAN+rVV10": [4.1, 4.1, 4.0], "rev-vdW-DF2": [4.1, 4.1, 4.0], "optB88-vdW": [4.1, 4.1, 4.0], "spread": [0.0, 0.0, 0.0]}, "other_reactions": [{"equation": "Hf(NEtMe)₄ → Hf(NEtMe)₃* + NEtMe*", "doubts": ["Some of these results are doubtful; see the notes after them."], "r²SCAN+rVV10": {"reaction_energy_eV": -3.97}, "notes_on_the_results": {"doubts": ["At 250 °C its product mostly falls back.", "On its path the molecule comes near its periodic image, so the values include that contact.", "Its reaction energy is that of a lower form of the product, to which no way was calculated."]}}], "notes_on_the_results": {"doubts": ["The bound molecule comes within 2.4 Å of its periodic image, so its energy includes that contact."]}}, "Si₃N₄": {"cell": "2.33 nm², 210 atoms before the gas, 1×1 k-points and 510 eV", "whole_molecule": {"held_by": "1 bond between its Hf and the face's N and 1 hydrogen bond between its N and the face's H", "shortest_distances_Å": {"its Hf to the face's N": 2.6, "its N to the face's H": 2.13}, "bader_charge_of_the_bound_molecule_e": -0.02, "binding_energy_eV": {"r²SCAN+rVV10": -1.25, "rev-vdW-DF2": -0.99, "optB88-vdW": -1.36, "HSE06-D3(BJ)": -1.36, "ωB97M-V": -1.38, "spread": "0.39 eV (31%)"}, "vibrations": "calculated", "desorption": {"log10_prefactor_per_second_at_250_C": 21.3, "log10_rate_constant_per_second": {"r²SCAN+rVV10": [7.7, 10.4, 12.1], "rev-vdW-DF2": [10.9, 12.9, "at once"], "optB88-vdW": [6.4, 9.3, 11.2], "HSE06-D3(BJ)": [6.4, 9.3, 11.2], "ωB97M-V": [6.2, 9.1, 11.1], "spread": [4.7, 3.8, null]}}}, "fastest_reaction_by_r²SCAN+rVV10_at_250_C": {"equation": "N–H* + Hf(NEtMe)₄ → N–Hf(NEtMe)₃* + HNEtMe", "sort": "exchange of its NEtMe with the face's N–H", "lengths_at_its_top_Å": {"N–H, parting": 1.29, "H–N, forming": 1.33, "Hf–N, forming": 2.39}, "barrier_eV": {"r²SCAN+rVV10": 0.48, "rev-vdW-DF2": 0.4, "optB88-vdW": 0.41, "HSE06-D3(BJ)": 0.46, "ωB97M-V": 0.57, "spread": "0.17 eV (35%)"}, "top_eV": {"r²SCAN+rVV10": -0.77, "rev-vdW-DF2": -0.58, "optB88-vdW": -0.95, "HSE06-D3(BJ)": -0.9, "ωB97M-V": -0.81, "spread": "0.37 eV (48%)"}, "reaction_energy_with_the_by_product_in_the_gas_eV": {"r²SCAN+rVV10": -0.68, "rev-vdW-DF2": -0.57, "optB88-vdW": -0.83, "HSE06-D3(BJ)": -0.92, "ωB97M-V": -0.81, "spread": "0.35 eV (51%)"}, "the_same_with_the_product_settled_to_a_lower_form_which_the_rates_do_not_use_eV": {"r²SCAN+rVV10": -0.99, "rev-vdW-DF2": -0.86, "optB88-vdW": -1.12, "HSE06-D3(BJ)": -1.21, "ωB97M-V": -1.11, "spread": "0.35 eV (35%)"}, "desorption_barrier_of_the_by_product_eV": {"r²SCAN+rVV10": 0.59, "rev-vdW-DF2": 0.47, "optB88-vdW": 0.63, "HSE06-D3(BJ)": 0.5, "ωB97M-V": 0.66, "spread": "0.19 eV (32%)"}, "vibrations": "calculated", "log10_prefactor_per_second_at_250_C": 12.5}, "log10_rate_of_the_fastest_reaction_per_site_per_second": {"r²SCAN+rVV10": [3.8, 2.3, 1.2], "rev-vdW-DF2": [1.9, 0.6, -0.3], "optB88-vdW": [4.1, 3.8, 2.7], "HSE06-D3(BJ)": [4.1, 3.5, 2.3], "ωB97M-V": [4.0, 2.7, 1.5], "spread": [2.2, 3.2, 3.0]}, "other_reactions": [{"equation": "Hf(NEtMe)₄ → HfC₁₂H₃₂N₄*, with new covalent bonds, with further changes of bonds", "doubts": ["Some of these results are doubtful; see the notes after them."], "r²SCAN+rVV10": {"reaction_energy_eV": -2.15}, "notes_on_the_results": {"doubts": ["Bonds other than its own changed too, and the energies include that.", "Its reaction energy is that of a lower form of the product, to which no way was calculated."]}}]}}, "inhibitor_on_the_clean_surfaces": {"W(110)": {"cell": "1.13 nm², 64 atoms before the gas, 3×3 k-points and 510 eV", "whole_molecule": {"held_by": "1 bond between its N and the face's W and 9 bonds between its C and the face's W", "shortest_distances_Å": {"its N to the face's W": 2.08, "its C to the face's W": 2.19}, "its_most_stretched_bond": "N–C, by 6%", "bader_charge_of_the_bound_molecule_e": -1.25, "binding_energy_eV": {"r²SCAN+rVV10": -3.34, "rev-vdW-DF2": -2.88, "optB88-vdW": -2.62, "spread": "0.72 eV (22%)"}, "vibrations": "calculated", "desorption": {"log10_prefactor_per_second_at_250_C": 18.5, "log10_rate_constant_per_second": {"r²SCAN+rVV10": [-21.6, -13.9, -8.7], "rev-vdW-DF2": [-16.1, -9.5, -5.0], "optB88-vdW": [-12.9, -6.9, -2.9], "spread": [8.7, 7.0, 5.8]}}}, "fastest_reaction_by_r²SCAN+rVV10_at_250_C": {"equation": "pyridine → C₅H₄N* + H*, by C–H scission", "doubts": ["Some of these results are doubtful; see the notes after them."], "sort": "scission of one of its C–H bonds", "lengths_at_its_top_Å": {"C–H, parting": 1.65}, "bader_charge_of_the_gas's_atoms_at_its_end_e": -1.91, "barrier_eV": {"r²SCAN+rVV10": 0.79, "rev-vdW-DF2": 0.72, "optB88-vdW": 0.75, "spread": "0.07 eV (9%)"}, "top_eV": {"r²SCAN+rVV10": -2.56, "rev-vdW-DF2": -2.16, "optB88-vdW": -1.87, "spread": "0.69 eV (27%)"}, "reaction_energy_eV": {"r²SCAN+rVV10": -3.61, "rev-vdW-DF2": -3.11, "optB88-vdW": -2.83, "spread": "0.78 eV (22%)"}, "vibrations": "calculated", "log10_prefactor_per_second_at_250_C": 13.5, "notes_on_the_results": {"doubts": ["By r²SCAN+rVV10 at 250 °C its H could return within a second, so its rate holds only if that H is carried off."]}}, "log10_rate_of_the_fastest_reaction_per_site_per_second": {"r²SCAN+rVV10": [5.2, 5.4, 5.4], "rev-vdW-DF2": [5.4, 5.4, 5.4], "optB88-vdW": [5.3, 5.4, 5.4], "spread": [0.2, 0.0, 0.0]}}, "Si₃N₄": {"cell": "1.16 nm², 105 atoms before the gas, 1×1 k-points and 510 eV", "whole_molecule": {"held_by": "1 bond between its N and the face's Si", "shortest_distances_Å": {"its N to the face's Si": 2.22}, "bader_charge_of_the_bound_molecule_e": 0.0, "binding_energy_eV": {"r²SCAN+rVV10": -0.68, "rev-vdW-DF2": -0.63, "optB88-vdW": -0.75, "HSE06-D3(BJ)": -0.72, "ωB97M-V": -0.72, "spread": "0.12 eV (18%)"}, "vibrations": "calculated", "desorption": {"log10_prefactor_per_second_at_250_C": 17.0, "log10_rate_constant_per_second": {"r²SCAN+rVV10": [10.3, 11.6, 12.4], "rev-vdW-DF2": [10.9, 12.1, 12.9], "optB88-vdW": [9.5, 10.9, 11.9], "HSE06-D3(BJ)": [9.8, 11.2, 12.1], "ωB97M-V": [9.8, 11.2, 12.1], "spread": [1.4, 1.2, 1.0]}}}, "reactions": "None was found, of the sorts that are searched."}}, "inhibitor_layers": {"W(110)": {"form": "a layer of C₅H₄N from pyridine, held by N–W and C–W bonds (pyridine → C₅H₄N* + ½ H₂)", "molecules_in_the_cell": 7, "molecules_per_nm2": 4.7, "height_Å": 5.1, "bonds_to_the_face": {"N–W": {"for_each_molecule": 1.6, "mean_Å": 2.21}, "C–W": {"for_each_molecule": 2.1, "mean_Å": 2.31}}, "share_of_the_face_hidden_from_above": 0.95, "widest_opening_from_above_Å": 1.1, "widest_opening_with_one_missing_Å": 2.1, "energy_of_adding_the_first_eV": {"r²SCAN+rVV10": -2.52, "rev-vdW-DF2": -2.24, "optB88-vdW": -2.05, "spread": "0.47 eV (19%)"}, "loss_by_H₂O": {"equation": "C₅H₄N* + H₂O → pyridine + OH*", "doubts": ["Some of these results are doubtful; see the notes after them."], "reaction_energy_with_the_by_product_in_the_gas_eV": {"r²SCAN+rVV10": 0.37, "rev-vdW-DF2": 0.43, "optB88-vdW": 0.53, "spread": "0.16 eV (43%)"}, "vibrations": "calculated", "notes_on_the_results": {"doubts": ["Its path passes through a minimum at -1.53 eV in r²SCAN+rVV10, and its rate includes the wait there, with another state's vibrations standing in for that minimum's.", "The layer is crowded, in that its weakest molecule gains 1.6 eV less than a lone one in r²SCAN+rVV10. Any one molecule's loss can relieve that, so a fast loss may only thin the layer."]}}}, "Si₃N₄": {"no_layer": "No layer was built, since by r²SCAN+rVV10 the whole molecule leaves within a second even at 100 °C, and no reaction that was found would leave a lasting product within an hour at 1 kPa and up to 400 °C."}}, "precursor_on_a_full_layer": {"W(110)": {"cell": "1.48 nm², with 154 atoms in the slab and its layer, 2×2 k-points and a cutoff of 510 eV", "whole_molecule": {"held_by": "no bond or hydrogen bond, going by distances", "shortest_distances_Å": {"its H to an inhibitor's H": 2.17}, "height_of_its_Hf_above_the_undisturbed_layer's_highest_heavy_atom_Å": 3.9, "bader_charge_of_the_bound_molecule_e": 0.0, "binding_energy_eV": {"r²SCAN+rVV10": -0.75, "rev-vdW-DF2": -0.62, "optB88-vdW": -0.94, "spread": "0.32 eV (43%)"}, "vibrations": "estimated", "desorption": {"log10_rate_constant_per_second": {"r²SCAN+rVV10": [12.9, "at once", "at once"], "rev-vdW-DF2": ["at once", "at once", "at once"], "optB88-vdW": [10.6, 12.5, "at once"]}}}, "fastest_reaction_by_r²SCAN+rVV10_at_250_C": {"equation": "Hf(NEtMe)₄ → C₁₂H₃₁HfN₄* + H*, by C–H scission", "doubts": ["Some of these results are doubtful; see the notes after them."], "sort": "scission of one of its C–H bonds", "lengths_at_its_top_Å": {"C–H, parting": 1.56}, "barrier_eV": {"r²SCAN+rVV10": 2.15, "rev-vdW-DF2": 2.21, "optB88-vdW": 2.25, "spread": "0.10 eV (5%)"}, "reaction_energy_eV": {"r²SCAN+rVV10": 0.39, "rev-vdW-DF2": 0.77, "optB88-vdW": 0.55, "spread": "0.38 eV (97%)"}, "vibrations": "estimated", "log10_prefactor_per_second_at_250_C": 12.7, "notes_on_the_results": {"doubts": ["By r²SCAN+rVV10 at 250 °C its H could return within a second, so its rate holds only if that H is carried off.", "Its saddle wasn't followed down to the reactants and the products.", "The search moved inhibitors by up to 1.6 Å across the face, and the energies include that. No barrier to those moves was calculated, so the layer may block more than this shows."]}}, "log10_rate_of_the_fastest_reaction_per_site_per_second": {"r²SCAN+rVV10": [-19.4, -16.4, -14.4], "rev-vdW-DF2": [-21.6, -18.2, -15.9], "optB88-vdW": [-18.2, -15.5, -13.6], "spread": [3.4, 2.7, 2.3]}}}, "precursor_on_a_layer_with_one_molecule_missing": {"W(110)": {"cell": "1.48 nm², with 144 atoms in the slab and its layer, 2×2 k-points and a cutoff of 510 eV", "doubts": ["Some of these results are doubtful; see the notes after them."], "whole_molecule": {"held_by": "no bond or hydrogen bond, going by distances", "shortest_distances_Å": {"its H to an inhibitor's H": 2.23}, "height_of_its_Hf_above_the_undisturbed_layer's_highest_heavy_atom_Å": 3.3, "bader_charge_of_the_bound_molecule_e": -0.01, "binding_energy_eV": {"r²SCAN+rVV10": -0.86, "rev-vdW-DF2": -0.7, "optB88-vdW": -1.06, "spread": "0.36 eV (42%)"}, "vibrations": "estimated", "desorption": {"log10_rate_constant_per_second": {"r²SCAN+rVV10": [11.5, "at once", "at once"], "rev-vdW-DF2": ["at once", "at once", "at once"], "optB88-vdW": [9.1, 11.3, 12.8]}}}, "fastest_reaction_by_r²SCAN+rVV10_at_250_C": {"equation": "Hf(NEtMe)₄ → C₁₂H₃₁HfN₄* + H*, by C–H scission", "doubts": ["Some of these results are doubtful; see the notes after them."], "sort": "scission of one of its C–H bonds", "lengths_at_its_top_Å": {"C–H, parting": 1.56}, "barrier_eV": {"r²SCAN+rVV10": 1.58, "rev-vdW-DF2": 1.69, "optB88-vdW": 1.78, "spread": "0.20 eV (13%)"}, "vibrations": "estimated", "log10_prefactor_per_second_at_250_C": 12.2, "notes_on_the_results": {"doubts": ["By r²SCAN+rVV10 at 250 °C its H could return within a second, so its rate holds only if that H is carried off.", "The search took the layer to a lower form. Relaxed alone in r²SCAN+rVV10, it lies 0.29 eV lower for the reaction's top and 0.29 eV lower for the products on the surface, and those energies count from it. No barrier to the layer's change was calculated."]}}, "log10_rate_of_the_fastest_reaction_per_site_per_second": {"r²SCAN+rVV10": [-11.7, -10.4, -9.4], "rev-vdW-DF2": [-14.9, -12.9, -11.5], "optB88-vdW": [-11.7, -10.3, -9.4], "spread": [3.2, 2.6, 2.1]}, "notes_on_the_results": {"doubts": ["The search took the layer to a lower form. Relaxed alone in r²SCAN+rVV10, it lies 0.28 eV lower for the bound precursor, and that energy counts from it. No barrier to the layer's change was calculated."]}}}, "comparison": {"about": "These are calculated steps on ideal slabs, and no forecast of whether or where a film grows, even where the methods agree. A rule that we built on such steps called 22 of 50 published cases of selective deposition rightly (44%), where always saying “no selectivity” gets 25. What follows comes from the same states as the rates above. The precursor's uptake is how often an empty site gains it for at least a second. Where the bound molecule stays that long, every collision is assumed to count, less any that a calculated saddle before that state turns back. Otherwise it's the collisions times the chance of its likeliest reaction that leaves its central atom there. It has a range where a product can fall back or carry that atom off, or where the whole molecule, if it ignored its neighbours, would fill most sites but leaves within a second, as the further step that uses that state up takes a second or no time. Where r²SCAN+rVV10 has a by-product leave within that second, its calculated exit is the further step, and gives no range. By our own criterion the inhibitor stays where a lone molecule takes the layer's form within 100 s at 100 Pa, and then can't return to the gas within a second. A form that loses an H to a metal, or an acidic one to a bare metallic nitride's N or a metal's adsorbed O (whose hop to the metal is assumed), stays instead unless it's over 0.2 eV uphill in free energy, with that H adsorbed or gone as H₂ at 0.1 Pa, and always where we lack the H's energy. The layer is then taken to be complete, unless heat removes one of its molecules, or takes one over the top of a scission on a metal (other than a β hydrogen's), within a second, which may only thin it, and the precursor then has no rate. Nor has it where a form that wouldn't last crosses such a top, or loses one of two fragments other than H, sooner than it returns to the gas. Otherwise, where no form stays the surface is taken to be clean, though a few molecules may still break there, and where only another form does, whose layer wasn't calculated, the precursor has no rate. A layer is full by our own cut-off on what a further molecule gains, and a missing molecule's site is as it was before the inhibitor came. Further bonds, cross-links and reactions of a molecule's leftover ligands are left out, and only a few sorts of loss were searched. A form that has given off a by-product is assumed not to return, though on a hydroxylated oxide it might, by taking a neighbouring OH's proton.", "the_inhibitor's_fate": {"W(110)": {"note": "These leave out its decomposition, which has no calculated rate.", "r²SCAN+rVV10": ["stays unless it decomposes", "stays unless it decomposes", "stays unless it decomposes"], "rev-vdW-DF2": ["stays unless it decomposes", "stays unless it decomposes", "stays unless it decomposes"], "optB88-vdW": ["stays unless it decomposes", "stays unless it decomposes", "stays unless it decomposes"]}, "Si₃N₄": {"r²SCAN+rVV10": ["doesn't stay", "doesn't stay", "doesn't stay"], "rev-vdW-DF2": ["doesn't stay", "doesn't stay", "doesn't stay"], "optB88-vdW": ["doesn't stay", "doesn't stay", "doesn't stay"], "HSE06-D3(BJ)": ["doesn't stay", "doesn't stay", "doesn't stay"], "ωB97M-V": ["doesn't stay", "doesn't stay", "doesn't stay"]}}, "log10_of_the_precursor's_uptake_on_W(110)_over_that_on_Si₃N₄": {"without the inhibitor": {"r²SCAN+rVV10": [0.3, 1.7, 2.8], "rev-vdW-DF2": [2.2, 3.5, 4.3], "optB88-vdW": [0.0, 0.3, 1.3], "spread": [2.2, 3.2, 3.0]}}, "at_250_C": {"the inhibitor": "By r²SCAN+rVV10, on W(110) the inhibitor stays unless it decomposes, and on Si₃N₄ it doesn't stay. On W(110) H₂O removes a better-held molecule of the layer in about 10^1 s (C₅H₄N* + H₂O → pyridine + OH*, +0.4 eV), which may only thin it, as it's crowded. What that leaves can differ from the calculated gap. On W(110) no rate is given for the layer's loss by heat.", "without the inhibitor": "By r²SCAN+rVV10, on W(110) the precursor binds by 3.8 eV and stays, and is assumed to be taken up at every collision, which is an upper limit, as any barrier on its way in is left out. On Si₃N₄ the precursor is taken up by reacting (N–H* + Hf(NEtMe)₄ → N–Hf(NEtMe)₃* + HNEtMe), at about 10^2 s⁻¹. Its calculated uptake is at least tenfold faster on W(110) by r²SCAN+rVV10 and rev-vdW-DF2, but within tenfold on the two by optB88-vdW. It's over 1 s⁻¹ on both by all 3 methods."}}, "run_times": {"about": "Measured hours of all the calculations that this pair draws on, most of which other records share. A card is a GPU.", "programs": ["dft", "dft", "PET-MAD-S 1.6.0", "dft-python", "simple-dftd3 1.7"], "r²SCAN+rVV10": {"core_hours": 1479.94}, "rev-vdW-DF2": {"core_hours": 171.84}, "optB88-vdW": {"core_hours": 192.75}, "HSE06-D3(BJ)": {"core_hours": 13.89, "card_hours": 0.05}, "ωB97M-V": {"core_hours": 1.4, "card_hours": 0.25}, "searches, and other runs": {"core_hours": 414.71, "card_hours": 0.17}}}